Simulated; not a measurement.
{"formula": "Bi2Se2S", "space_group": "R-3m", "property": "Bader charges", "method": {"name": "r²SCAN+rVV10, with Bader's analysis of the density", "program": "our DFT code", "known_error": "In our tests on over 100 crystals, our DFT code's and VASP's mean charges of an element differed by 0.01 e in the median, and by about 0.3 e at most, in perchlorates, where our DFT code's match a calculation with all the electrons."}, "notes": ["A Bader charge is not an oxidation state: in a salt it's usually smaller, and in an alloy it also counts how the atoms share the space.", "Our own script averages the atoms' charges, and gives any maximum of the density on a bond between two like atoms of a non-metal or metalloid to those atoms.", "The values leave out spin–orbit coupling.", "The remaining notes are on the crystal's structure and ground state.", "Without spin–orbit coupling, the gap in r²SCAN+rVV10 of a compound of Pb, Bi or Po can be far wider than the real one, as it is in PbTe and Bi₂Te₃.", "With spin–orbit coupling a gap in r²SCAN+rVV10 is usually too narrow, so it needn't be nearer the real one than the gap without."], "caution": "The crystal's structure or ground state is in some doubt; see the notes after the results.", "structure": {"cell": {"a": 4.096, "c": 28.965}, "sites": [["Bi", "6c", 0, 0, 0.3962], ["Se", "6c", 0, 0, 0.216], ["S", "3a", 0, 0, 0]], "relaxed_in": "r²SCAN+rVV10", "starting_structure": "a calculated one from the Alexandria database"}, "values": {"mean_charges_e": {"Bi": 1.17, "Se": -0.66, "S": -1.02}, "mean_basin_volumes_Å3": {"Bi": 23.5, "Se": 33.4, "S": 26.6}}, "ground_state": {"method": "r²SCAN+rVV10", "program": "our DFT code", "energy_above_hull_meV_per_atom": 0, "magnetic_order": "none"}, "notes_on_the_results": {"notes": ["The remaining notes are on the crystal's structure and ground state.", "Learned potentials relaxed some other structures of this formula and put them higher, and DFT didn't calculate them, so one may still be lower."]}, "run_times": {"this_property": ["Our DFT code, r²SCAN+rVV10 single point with Bader charges (5 atoms, 338 k-points): 11 s on 4 vCPUs (AMD EPYC)."]}}